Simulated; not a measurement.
{"formula": "RbAg2MnCl6", "space_group": "P-1", "property": "electric field gradients and quadrupole couplings", "method": {"name": "r²SCAN+U+rVV10 (U = 1.7 eV on Mn)", "program": "dft", "known_error": "In our tests on 74 crystals, none a known magnet or with a U, 83 quadrupole couplings lay typically 10% from the measured ones, but small ones can be far off, and in four salts with nearly degenerate d orbitals Fe's Mössbauer splittings were mostly 1.6 to 3 times too large."}, "notes": ["The gradients are for atoms at rest. Vzz is the tensor's principal value of largest size. A coupling is the size of eQVzz/h, for the isotope's tabulated quadrupole moment Q (Stone, IAEA, INDC(NDS)-0833, 2021). A site's number counts its element's sites in the structure's order.", "The gradients are those of the magnetic state, whose order, uneven filling of the orbitals or slight distortion can give a site a gradient or an asymmetry that the structure's symmetry forbids. Where it makes a site's atoms differ, the largest is given. An NQR line leaves out the hyperfine field of that order, which would split it.", "The remaining notes are on the crystal's structure and ground state.", "In our tests on five chlorides and bromides, the gap in r²SCAN with a U was up to 1.5 eV too narrow.", "r²SCAN+U+rVV10 can choose the wrong magnetic order, or give one to a crystal that really has none."], "caution": "Some of these results are doubtful; see the notes after them.", "structure": {"cell": {"a": 6.485, "b": 6.472, "c": 8.51, "alpha": 88.1, "beta": 113.81, "gamma": 117.04}, "sites": [["Rb", "1a", 0, 0, 0], ["Ag", "2i", 0.3379, 0.1778, 0.5077], ["Mn", "1g", 0, 0.5, 0.5], ["Cl", "2i", 0.1674, 0.4232, 0.3014], ["Cl", "2i", 0.1542, 0.2568, 0.6987], ["Cl", "2i", 0.4425, 0.8722, 0.6756]], "relaxed_in": "r²SCAN+U+rVV10 (U = 1.7 eV on Mn)", "starting_structure": "a calculated one from the Alexandria database"}, "values": {"sites": {"Rb": {"Vzz_1e21_V_per_m2": -3.12, "asymmetry": 0.35, "isotope": "87Rb", "quadrupole_coupling_size_MHz": 10.1, "highest_NQR_line_MHz": 5.14}, "Ag": {"Vzz_1e21_V_per_m2": -2.84, "asymmetry": 0.56}, "Mn": {"Vzz_1e21_V_per_m2": 2.32, "asymmetry": 0.27, "isotope": "55Mn", "quadrupole_coupling_size_MHz": 18.5, "highest_NQR_line_MHz": 5.48}, "Cl1": {"Vzz_1e21_V_per_m2": 5.82, "asymmetry": 0.82, "Vzz_axis": "towards a neighbouring Ag", "isotope": "35Cl", "quadrupole_coupling_size_MHz": 11.5, "highest_NQR_line_MHz": 6.35}, "Cl2": {"Vzz_1e21_V_per_m2": 6.45, "asymmetry": 0.99, "isotope": "35Cl", "quadrupole_coupling_size_MHz": 12.7, "highest_NQR_line_MHz": 7.34}, "Cl3": {"Vzz_1e21_V_per_m2": 3.63, "asymmetry": 0.96, "Vzz_axis": "at 42° to its shortest bond (to Ag)", "isotope": "35Cl", "quadrupole_coupling_size_MHz": 7.17, "highest_NQR_line_MHz": 4.09}}}, "ground_state": {"method": "r²SCAN+U+rVV10", "program": "dft", "energy_above_hull_meV_per_atom": 62, "magnetic_order": "antiferromagnetic"}, "notes_on_the_results": {"notes": ["By Löwdin's projections, Cl1's p orbital along the axis of Vzz holds 1.81 electrons, and the two across it 1.90 each on average; Cl2's p orbital along the axis of Vzz holds 1.80 electrons, and the two across it 1.91 each on average; Cl3's p orbital along the axis of Vzz holds 1.82 electrons, and the two across it 1.88 each on average. These counts move charge from anions to cations, so they compare only between sites with like neighbours, and to about 0.03 electron. In our tests an imbalance of under 0.2 electron followed the gradient poorly.", "Where the asymmetry is near 1, Vzz's sign and axis say little.", "The remaining notes are on the crystal's structure and ground state.", "The crystal's relaxation moved far from the starting structure.", "The electrons with a U may settle in several states, and this is the lowest that a search found in this cell."]}, "run_times": {"this_property": ["r²SCAN+U+rVV10 single point with electric field gradients (20 atoms, 180 k-points, spin-polarised): 1.8 min on 16 vCPUs (Intel Xeon).", "r²SCAN+U+rVV10 single point (20 atoms, 180 k-points, spin-polarised): 2.1 min on 16 vCPUs (Intel Xeon).", "Together these used 62 vCPU-minutes."]}}